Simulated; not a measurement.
{"formula": "Cs3NaPb4", "space_group": "Cmcm", "property": "orbital make-up of the electronic states", "method": {"name": "r²SCAN, with Löwdin's projections of the states", "program": "our DFT code", "known_error": "In our tests on 61 crystals, our DFT code and VASP agreed within 0.05 eV on a centre and 1 point on a share nine times in ten, but another choice of orbitals often changes a share by 10 to 60% of itself, and typically moves a centre by 0.1 eV, or by 0.3 for an early metal's d and 0.7 for a metal's p."}, "notes": ["Our DFT code projects the states on free atoms' orbitals, made orthogonal by Löwdin's method, and our own script averages over energy, so counts and shares are approximate.", "A shell's centre is the mean energy of the middle 80% of its filled states, over all its element's atoms, and its marks are the means around their 10% and 90% points. Its count includes its share of the bonds, so a formally empty shell has one too.", "Energies are from the valence-band top, and states are counted down to −17 eV. A shell may have gaps between its marks, so its centre is a mean and needn't be a level. Weight in a distant band can pull a mark far out, and the centre too.", "The shares of the highest filled and the lowest empty state are means over any states that are degenerate with them. Those within 0.3 eV can differ, since a flatter band nearby can outweigh that state.", "The rest of the states lies in shells that aren't named, such as most elements' outer s, or in no orbital, as between the atoms. Most metals' empty p shells aren't projected on, so their neighbours' counts and shares take in part of that weight.", "The empty d shell of Cs isn't projected on, so the other atoms' shares take in part of that weight.", "These states are calculated without spin–orbit coupling, which would split Cs 5p and Pb 6p."], "caution": "The crystal's structure or ground state is in some doubt; see the notes after the results.", "values": {"filled_shells": {"Cs 5p": {"electrons_per_atom": 6.0, "centre_eV": -10.2, "lower_mark_eV": -10.5, "upper_mark_eV": -9.9}, "Pb 6s": {"electrons_per_atom": 1.7, "centre_eV": -7.75, "lower_mark_eV": -10.3, "upper_mark_eV": -5.7}, "Pb 6p": {"electrons_per_atom": 2.9, "centre_eV": -1.22, "lower_mark_eV": -5.4, "upper_mark_eV": -0.4}}, "shares_within_0.3_eV_of_the_valence_band_top_percent": {"Pb 6p": 89, "Pb 6s": 3, "the rest": 7}, "shares_within_0.3_eV_of_the_conduction_band_bottom_percent": {"Pb 6p": 63, "Pb 6s": 4, "the rest": 33}, "shares_of_the_highest_filled_state_percent": {"Pb 6p": 89, "Pb 6s": 4, "the rest": 7}, "shares_of_the_lowest_empty_state_percent": {"Pb 6p": 71, "the rest": 29}}, "structure": {"cell": {"a": 7.416, "b": 17.507, "c": 11.175}, "sites": [["Cs", "4c", 0, 0.2373, 0.25], ["Cs", "8f", 0, 0.3885, 0.5548], ["Na", "4a", 0, 0, 0], ["Pb", "8f", 0, 0.1715, 0.6137], ["Pb", "8g", 0.2179, 0.9528, 0.25]], "relaxed_in": "r²SCAN", "starting_structure": "a measured one from the Crystallography Open Database"}, "ground_state": {"method": "r²SCAN", "program": "our DFT code", "energy_above_hull_meV_per_atom": 0, "magnetic_order": "none"}, "notes_on_the_results": {"notes": ["The highest energy at which Cs 5p holds most of the states is −9.79 eV, and the next band begins 2.15 eV above that.", "The remaining notes are on the crystal's structure and ground state.", "Spin–orbit coupling narrows the gap in r²SCAN little, if at all. In our tests on such compounds of Pb, Bi or Po, that gap was typically 20 to 30% narrower than HSE06's, which may itself be too wide."]}, "run_times": {"this_property": ["Our DFT code, r²SCAN single point with density of states (16 atoms, 75 k-points, 320-point k-mesh for the density of states): 47 s on 16 vCPUs (AMD EPYC)."]}}